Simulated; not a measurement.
{"formula": "BaZnZr2N4", "space_group": "Cmcm", "property": "Seebeck coefficient against doping and temperature", "of": {"carriers": "electrons"}, "method": {"name": "Boltzmann equation at a constant relaxation time, on r²SCAN's bands with spin–orbit coupling", "program": "The DFT code and BoltzTraP2 26.3.1", "known_error": "In our tests on 18 doped crystals with gaps under 1 eV in r²SCAN, it missed 76 measured coefficients by 24 μV/K in the median, and nine in ten by under 100. Our checks add no k-points between the lines that a note describes, so a value can occasionally be off by several times what they show, above all where many bands cross near an edge, as in a supercell."}, "notes": ["Each mass is that of one parabolic band with as many electrons and the same conductivity or Seebeck coefficient. Those are of the electrons alone, and count the undoped crystal's own among them.", "The values without an axis are for grains of all orientations side by side.", "While one sign of carrier conducts, the coefficient depends on how the relaxation time changes with energy, and not on its length. The second set of values has scattering in proportion to the density of states, which in doped crystals missed measurements by more, nearly always falling short, and sometimes had the wrong sign.", "The highest power factor is sought among the dopings of 10¹⁷ to 10²¹ per cm³ that give the coefficient the carriers' own sign, and leave the Fermi level within 0.5 eV of the gap.", "Doping only moves the Fermi level in the static crystal's bands, which is crude at 10²¹ per cm³. Phonon drag and polarons are left out, and whether the crystal can be so doped or so heated isn't calculated."], "caution": "Some of these results are doubtful; see the notes after them.", "values": {"net_doping_per_cm3": [1e+18, 1e+19, 1e+20, 1e+21], "seebeck_coefficient_microvolt_per_K": {"300 K": [-427, -234, -82, -23], "600 K": [-519, -323, -145, -46], "900 K": [-465, -377, -192, -68]}, "seebeck_coefficient_with_scattering_by_density_of_states_microvolt_per_K": {"300 K": [-380, -190, -52, 4], "600 K": [-467, -272, -100, 0], "900 K": [-485, -321, -137, -12]}, "seebeck_coefficient_by_axis_microvolt_per_K": {"a": {"300 K": [-428, -236, -83, -28], "600 K": [-522, -326, -149, -57], "900 K": [-481, -383, -200, -83]}, "b": {"300 K": [-424, -232, -78, -11], "600 K": [-513, -317, -137, -20], "900 K": [-480, -365, -178, -31]}, "c": {"300 K": [-425, -233, -81, -11], "600 K": [-517, -321, -143, -19], "900 K": [-388, -368, -183, -28]}}, "conductivity_over_relaxation_time_1e18_per_ohm_m_s": {"300 K": [0.054, 0.54, 5.1, 39], "600 K": [0.052, 0.52, 5.0, 38], "900 K": [0.071, 0.5, 4.8, 37]}, "conductivity_over_relaxation_time_by_axis_1e18_per_ohm_m_s": {"a": {"300 K": [0.097, 0.97, 9.4, 82], "600 K": [0.095, 0.94, 9.2, 81], "900 K": [0.13, 0.92, 9.0, 81]}, "b": {"300 K": [0.039, 0.39, 3.6, 20], "600 K": [0.037, 0.36, 3.4, 19], "900 K": [0.047, 0.33, 3.1, 18]}, "c": {"300 K": [0.026, 0.26, 2.4, 15], "600 K": [0.025, 0.25, 2.4, 14], "900 K": [0.035, 0.23, 2.2, 13]}}, "undoped_seebeck_coefficient_microvolt_per_K": {"600 K": -431, "900 K": -326}, "undoped_seebeck_coefficient_with_scattering_by_density_of_states_microvolt_per_K": {"600 K": -758, "900 K": -520}, "undoped_seebeck_coefficient_by_axis_microvolt_per_K": {"a": {"600 K": -503, "900 K": -359}, "b": {"600 K": -531, "900 K": -393}, "c": {"600 K": -116, "900 K": -146}}, "undoped_conductivity_over_relaxation_time_1e18_per_ohm_m_s": {"600 K": 0.0013, "900 K": 0.042}, "undoped_conductivity_over_relaxation_time_by_axis_1e18_per_ohm_m_s": {"a": {"600 K": 0.0022, "900 K": 0.076}, "b": {"600 K": 0.00085, "900 K": 0.027}, "c": {"600 K": 0.00079, "900 K": 0.024}}, "undoped_carriers_of_each_sign_per_cm3": {"600 K": 1.9e+16, "900 K": 6.8e+17}, "fermi_level_above_the_conduction_band_bottom_eV": {"300 K": [-0.06, 0.0, 0.12, 0.49], "600 K": [-0.18, -0.06, 0.1, 0.48], "900 K": [-0.3, -0.14, 0.07, 0.46]}, "conductivity_mass_in_electron_masses": {"300 K": [0.52, 0.52, 0.55, 0.72], "600 K": [0.54, 0.54, 0.56, 0.74], "900 K": [0.57, 0.57, 0.59, 0.76]}, "seebeck_mass_in_electron_masses": {"300 K": [0.59, 0.6, 0.61, 0.76], "600 K": [0.61, 0.61, 0.63, 0.78], "900 K": [0.63, 0.63, 0.65, 0.78]}, "highest_power_factor_over_relaxation_time_1e10_W_per_m_K2_s": {"300 K": 3.7, "600 K": 11, "900 K": 20}, "doping_at_that_power_factor_per_cm3": {"300 K": 4e+19, "600 K": 1e+20, "900 K": 3e+20}, "seebeck_coefficient_at_that_power_factor_microvolt_per_K": {"300 K": -131, "600 K": -128, "900 K": -130}, "gap_of_these_bands_eV": 0.89}, "structure": {"cell": {"a": 3.38, "b": 11.412, "c": 11.536}, "sites": [["Ba", "4c", 0, 0.0986, 0.25], ["Zn", "4c", 0, 0.83, 0.25], ["Zr", "8f", 0, 0.3644, 0.0499], ["N", "4a", 0, 0, 0], ["N", "4c", 0, 0.4189, 0.25], ["N", "8f", 0, 0.2556, 0.5994]], "relaxed_in": "r²SCAN", "starting_structure": "a calculated one from the Alexandria database"}, "ground_state": {"method": "r²SCAN", "program": "dft", "energy_above_hull_meV_per_atom": 0, "magnetic_order": "none"}, "notes_on_the_results": {"notes": ["The undoped crystal's own electrons and holes change the coefficient by 10 μV/K or more up to 10¹⁸ per cm³ at 900 K, and the second set's often at heavier doping and lower temperature too. Those values hang on the gap, and on giving electrons and holes the same relaxation time. r²SCAN usually makes a gap too narrow. HSE06 gives these bands a gap of 1.49 eV.", "The bands have a gap of 0.89 eV, against a gap of 0.89 eV without spin–orbit coupling.", "Within 0.3 eV of their bottom, the conduction bands have minima at the zone-boundary point k = (0, 1, 0) (one valley). Here k is in the reciprocal axes of the conventional cell. Valleys with a barrier of under 15 meV between them count as one. Where two bands cross, the interpolation can make the crossing look like a valley.", "The sums count the calculated bands' states within 1.2 eV of the band edges, with BoltzTraP2's limit on the Fermi function's argument (fd._FD_XMAX) set to 60. For the second set, our script finds the mean squared velocity at each energy in bins of 0.005 meV, on up to eight randomly shifted k-meshes.", "BoltzTraP2 interpolated the bands from 633 k-points that symmetry leaves distinct, and misses further points near the edges by about 1 meV. The crystal's lattice planes lie up to 11.5 Å apart, so each k-point near a band edge was put on a line of 16 across the zone, at right angles to those planes. As a check, the sums were repeated with lines of half as many, and with a Fourier series that is smoother from one line to the next, each time with other random shifts. That changes the given tables of Seebeck coefficients and conductivities by 5% or less, with a coefficient's size taken as at least 86 μV/K and at most 500.", "The undoped values hang on the gap, and the coefficient above all on the assumption that electrons and holes have the same relaxation time. At 600 K they hold only for a perfect crystal, since a real one's defects can outnumber so few carriers. At 300 K so few carriers cross the gap that they aren't given.", "The remaining notes are on the crystal's structure and ground state.", "At its size, the gap in r²SCAN is typically 20 to 40% too narrow, by our tests, and can be under half the real one."]}, "run_times": {"this_property": ["r²SCAN+SOC single point with band energies, 3 runs (16 atoms, 80 k-points): from 13 s (bands at 59 k-points) to 34 s (bands at 50 k-points) on 16 vCPUs, summing to 62 s.", "r²SCAN+SOC single point with band energies, 2 runs (16 atoms, 80 k-points): 77 s (bands at 238 k-points) and 11 min (bands at 239 k-points) on 16 vCPUs (Intel Xeon).", "BoltzTraP2, band interpolation and Boltzmann transport, 3 runs (16 atoms, 10 bands): from 13 s (341 irreducible k-points) to 21 s (633 irreducible k-points) on 4 vCPUs (AMD EPYC), summing to 53 s.", "BoltzTraP2, band interpolation and search for valleys (16 atoms, 10 bands, 162 irreducible k-points): 2 s on 4 vCPUs (Intel Xeon).", "Together these used 3.7 vCPU-hours."]}}